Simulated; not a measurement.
{"formula": "AuSBr", "space_group": "P2_1/c", "property": "orbital make-up of the electronic states", "method": {"name": "r²SCAN+rVV10, with Löwdin's projections of the states", "program": "our DFT code", "known_error": "In our tests on 61 crystals, our DFT code and VASP agreed within 0.05 eV on a centre and 1 point on a share nine times in ten, but another choice of orbitals often changes a share by 10 to 60% of itself, and typically moves a centre by 0.1 eV, or by 0.3 for an early metal's d and 0.7 for a metal's p."}, "notes": ["Our DFT code projects the states on free atoms' orbitals, made orthogonal by Löwdin's method, and our own script averages over energy, so counts and shares are approximate.", "A shell's centre is the mean energy of the middle 80% of its filled states, over all its element's atoms, and its marks are the means around their 10% and 90% points. Its count includes its share of the bonds, so a formally empty shell has one too.", "Energies are from the valence-band top, and states are counted down to −12 eV, or −17 for S 3p and Br 4p. A shell may have gaps between its marks, so its centre is a mean and needn't be a level. Weight in a distant band can pull a mark far out, and the centre too.", "The shares of the highest filled and the lowest empty state are means over any states that are degenerate with them. Those within 0.3 eV can differ, since a flatter band nearby can outweigh that state.", "The rest of the states lies in shells that aren't named, such as most elements' outer s, or in no orbital, as between the atoms. Most metals' empty p shells aren't projected on, so their neighbours' counts and shares take in part of that weight.", "These states are calculated without spin–orbit coupling, which would split Au 5d and Br 4p.", "The remaining notes are on the crystal's structure and ground state.", "In our tests on compounds of Rh, Ir, Pd, Pt or Au with oxygen or a halogen, the gap in r²SCAN+rVV10 was typically 30 to 50% narrower than HSE06's, which may itself be too wide."], "caution": "The crystal's structure or ground state is in some doubt; see the notes after the results.", "values": {"filled_shells": {"Au 5d": {"electrons_per_atom": 9.2, "centre_eV": -4.05, "lower_mark_eV": -6.0, "upper_mark_eV": -1.7}, "S 3p": {"electrons_per_atom": 4.4, "centre_eV": -3.16, "lower_mark_eV": null, "upper_mark_eV": -0.6}, "Br 4p": {"electrons_per_atom": 5.4, "centre_eV": -1.69, "lower_mark_eV": -4.5, "upper_mark_eV": -0.3}}, "shares_within_0.3_eV_of_the_valence_band_top_percent": {"Br 4p": 57, "S 3p": 26, "Au 5d": 14, "the rest": 3}, "shares_within_0.3_eV_of_the_conduction_band_bottom_percent": {"S 3p": 50, "Au 5d": 26, "Br 4p": 18, "the rest": 6}, "shares_of_the_highest_filled_state_percent": {"Br 4p": 64, "S 3p": 24, "Au 5d": 9, "the rest": 3}, "shares_of_the_lowest_empty_state_percent": {"S 3p": 47, "Au 5d": 26, "Br 4p": 20, "the rest": 7}}, "structure": {"cell": {"a": 6.588, "b": 7.248, "c": 6.504, "beta": 107.22}, "sites": [["Au", "4e", 0.0323, 0.1254, 0.278], ["S", "4e", 0.1657, 0.6453, 0.9727], ["Br", "4e", 0.3242, 0.0892, 0.1117]], "relaxed_in": "r²SCAN+rVV10", "starting_structure": "a calculated one from the Alexandria database"}, "ground_state": {"method": "r²SCAN+rVV10", "program": "our DFT code", "energy_above_hull_meV_per_atom": 18, "magnetic_order": "none"}, "notes_on_the_results": {"notes": ["Part of S 3p lies far down, among the s bands, which pull its lower mark down to −6.3 eV, so that isn't given as a value.", "The remaining notes are on the crystal's structure and ground state.", "The crystal lies 18 meV per atom above another structure of this formula, one from our own calculations in space group R-3."]}, "run_times": {"this_property": ["Our DFT code, r²SCAN+rVV10 single point with density of states (12 atoms, 4×4×4 k-mesh, 648-point k-mesh for the density of states): 53 s on 16 vCPUs (Intel Xeon)."]}}